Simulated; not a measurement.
{"formula": "Ba6S5", "space_group": "C2/m", "property": "band gap", "method": {"name": "HSE06, without phonons or spin–orbit coupling", "program": "dft", "known_error": "In our tests HSE06 left no gap in two magnets that are measured to have one of about 1 eV or more."}, "notes": ["The calculation keeps the crystal's symmetry, so it could miss a gap that needs orbitals or charges to order, or atoms to pair."], "caution": "Some of these results are doubtful; see the notes after them.", "structure": {"cell": {"a": 7.805, "b": 13.518, "c": 7.802, "beta": 109.51}, "sites": [["Ba", "4i", 0.2431, 0, 0.756], ["Ba", "8j", 0.244, 0.1712, 0.2459], ["S", "2a", 0, 0, 0], ["S", "4g", 0, 0.334, 0], ["S", "4h", 0, 0.1666, 0.5]], "relaxed_in": "r²SCAN+rVV10", "starting_structure": "a calculated one from the Alexandria database"}, "values": {"band_gap_eV": 0.0}, "ground_state": {"method": "r²SCAN+rVV10", "program": "dft", "energy_above_hull_meV_per_atom": 29, "band_gap_eV": 0.0, "magnetic_order": "ferromagnetic", "kind_of_order_is_decided_in_this_method": false}, "notes_on_the_results": {"notes": ["Neither spin has a gap at the Fermi level in HSE06.", "HSE06's run for the gap ends with other moments than the ground state's: the net moment per formula unit goes from 0.92 to 1.64 μB.", "The remaining notes are on the crystal's structure and ground state.", "The magnetic order is undecided, since a rougher run with opposed spins, which are slight within the atomic spheres, ended near or below parallel spins and wasn't followed up. DFT often gives a metal weak moments that the real one lacks, so this one's may not be real."]}, "run_times": {"this_property": ["HSE06 single point with band energies (11 atoms, 36 k-points, bands at 8 k-points, spin-polarised): 50 s on 16 vCPUs (AMD EPYC)."]}}